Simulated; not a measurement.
{"formula": "Ni5GaB2", "space_group": "Immm", "property": "relaxed structure and formation energy", "method": {"name": "r²SCAN", "program": "dft", "known_error": "On alloys and other crystals with few anions or none in our tests, it missed measured formation enthalpies by 0.05 eV per atom and volumes by 1.5% on average. Its competing phases and elements may have used any of our builds. Put on one zero, their energies agreed within 0.13 meV per atom in nine of ten, but about one magnetic run in fifty ended in another state."}, "notes": ["A learned potential took the relaxation's first steps, and DFT finished it. No distortion of lower symmetry was looked for, except any that an order of spins or orbitals brings, so the crystal may be unstable against one.", "The hull is built from a list of measured and predicted phases of these elements, in the same method. Most of those were relaxed by a learned potential and then loosely by DFT, which in a few left the potential's cell as it was.", "In our tests the cohesive energies of 22 transition metals missed by 0.4 eV per atom on average, and a compound carries its elements' errors in proportion.", "The states at the Fermi level are averaged over about 0.1 eV.", "A label such as Ni1 counts that element's sites, in the structure's order.", "Our list of phases has no other structure of this formula, so none was compared."], "values": {"formation_energy_eV_per_atom": -0.268, "energy_above_hull_meV_per_atom": 57, "cohesive_energy_eV_per_atom": 5.08, "band_gap_eV": 0.0, "states_at_fermi_level_per_eV_per_atom": 0.41, "unenhanced_sommerfeld_coefficient_mJ_per_K2_per_mol_of_atoms": 0.98, "density_g_per_cm3": 7.99, "volume_Å3_per_atom": 9.99, "magnetic_order": "none", "dimensions_of_bonding": 3, "is_polar": false, "nearest_neighbours_Å": {"Ni–B": 2.01, "Ni–Ga": 2.52}, "neighbours": {"Ni1": "2 B at 2.03 Å (180° apart), 2 Ga at 2.52 Å and 8 Ni at 2.52 Å", "Ni2": "3 B (1 at 2.01 and 2 at 2.03 Å), 6 Ni at 2.47 to 2.56 Å and 2 Ga at 2.55 Å", "Ga": "10 Ni (2 at 2.52 and 8 at 2.55 Å)", "B": "7 Ni (2 at 2.01 and 5 at 2.03 Å)"}, "shortest_distances_of_other_pairs_Å": {"Ga–Ga": 3.08}, "lowest_mixture_of_other_formulas": [{"formula": "Ni27Ga3B14", "space_group": "P2_1/m", "share_of_atoms": 0.539, "formation_energy_eV_per_atom": -0.314}, {"formula": "Ni20Ga3B6", "space_group": "Fm-3m", "share_of_atoms": 0.379, "formation_energy_eV_per_atom": -0.319, "structure_is_from": "the Materials Project"}, {"formula": "Ni2Ga3", "space_group": "P-3m1", "share_of_atoms": 0.082, "formation_energy_eV_per_atom": -0.426, "structure_is_from": "the Materials Project"}], "energy_above_that_mixture_meV_per_atom": 57}, "structure": {"cell": {"a": 3.081, "b": 5.038, "c": 10.3}, "sites": [["Ni", "2a", 0, 0, 0], ["Ni", "8l", 0, 0.2545, 0.3474], ["Ga", "2d", 0.5, 0, 0.5], ["B", "4i", 0, 0, 0.1972]], "relaxed_in": "r²SCAN", "before_relaxation": {"source": "a calculated one from the Alexandria database", "space_group": "Immm", "cell": {"a": 3.105, "b": 5.116, "c": 10.372}, "sites": [["Ni", "2a", 0, 0, 0], ["Ni", "8l", 0, 0.255, 0.3473], ["Ga", "2d", 0.5, 0, 0.5], ["B", "4i", 0, 0, 0.1973]]}}, "notes_on_the_results": {"notes": ["The formation energy is relative to ferromagnetic fcc Ni, α-Ga and α-rhombohedral B.", "No lower state came from starting with parallel spins."]}, "run_times": {"relaxation_and_ground_state": ["The learned potential PET-OMat, first guess at the structure, which DFT may not use (8 atoms): 10 s on 4 vCPUs (Intel Xeon).", "r²SCAN single point, 5 runs (8 atoms): from 8 s (432 k-points, light settings) to 19 s (1,080 k-points) on 4 vCPUs, summing to 57 s.", "r²SCAN relaxation, 2 runs (8 atoms): 10 s (480 k-points, 7 steps) and 10 s (1,080 k-points, 5 steps) on 16 vCPUs (AMD EPYC).", "r²SCAN single point with band energies (8 atoms, 648 k-points, bands at 478 k-points): 11 s on 16 vCPUs (AMD EPYC).", "Together these used 13 vCPU-minutes."]}}